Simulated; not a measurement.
{"series": "Ions by the loss of F from GeFₙ(NH2), in the gas", "what_changes": "the number of F ligands, n", "about": "These values are gathered from the members' own records, and the series may have further members that aren't given here. A pair of members is compared in the methods that have both. The methods disagree on it if two put it in opposite orders, each by more than any stated margin, and it's otherwise too close to tell if one is within that margin. Signs are counted likewise. A percentage is null where the mean size is within the margin. Agreement between methods doesn't show that they're right.", "quantities": [{"quantity": "the threshold at 0 K of dissociative attachment, with the electron on what is lost, in eV", "methods_and_checks": ["A threshold is the least energy that an electron has to bring for the parts at rest, with no barrier or resonance calculated, and a negative one means that the step gives out energy. Single points in PySCF, in a triple-zeta basis with diffuse functions (quadruple zeta for CCSD(T)), on ωB97X-D3(BJ) structures, with a shared spin–orbit shift and, unless the value is vertical, zero-point energy. A member may never have been made. Each ion has the lowest form that any start reached. Other isomers weren't searched for, and may lie lower. Thresholds of attachment aren't checked against measurements."], "members": [{"member": "e⁻ + GeF(NH2) → Ge(NH2) + F⁻", "ωB97M-V": 2.18, "PBE0-D3(BJ)": 2.14, "r²SCAN-D4": 2.2, "B2GP-PLYP-D3(BJ)": 2.14, "CCSD(T)": 2.18}, {"member": "e⁻ + GeF2(NH2) → GeF(NH2) + F⁻", "ωB97M-V": -0.28, "PBE0-D3(BJ)": -0.09, "r²SCAN-D4": 0.03, "B2GP-PLYP-D3(BJ)": -0.24, "CCSD(T)": -0.23}, {"member": "e⁻ + GeF3(NH2) → GeF2(NH2) + F⁻", "ωB97M-V": 1.98, "PBE0-D3(BJ)": 1.94, "r²SCAN-D4": 1.93, "B2GP-PLYP-D3(BJ)": 2.01, "CCSD(T)": 2.16}], "agreement": {"margin": 0.05, "all methods": {"on_each_member's_sign": {"agree": 2, "disagree": 0, "too_close_to_tell": 1}, "on_each_pair's_order": {"agree": 2, "disagree": 0, "too_close_to_tell": 1}}, "PBE0-D3(BJ) against ωB97M-V": {"on_each_member's_sign": {"agree": 3, "disagree": 0}, "on_each_pair's_order": {"agree": 3, "disagree": 0}, "mean_difference": 0.0367, "mean_absolute_difference_as_percent_of_the_mean_size": 6.1, "mean_absolute_difference_in_changes_between_members_as_percent_of_their_mean_size": 9.3}, "r²SCAN-D4 against ωB97M-V": {"on_each_member's_sign": {"agree": 2, "disagree": 0, "too_close_to_tell": 1}, "on_each_pair's_order": {"agree": 3, "disagree": 0}, "mean_difference": 0.0933, "mean_absolute_difference_as_percent_of_the_mean_size": 8.6, "mean_absolute_difference_in_changes_between_members_as_percent_of_their_mean_size": 14.6}, "B2GP-PLYP-D3(BJ) against ωB97M-V": {"on_each_member's_sign": {"agree": 3, "disagree": 0}, "on_each_pair's_order": {"agree": 3, "disagree": 0}, "mean_difference": 0.01, "mean_absolute_difference_as_percent_of_the_mean_size": 2.5, "mean_absolute_difference_in_changes_between_members_as_percent_of_their_mean_size": 3.3}, "CCSD(T) against ωB97M-V": {"on_each_member's_sign": {"agree": 3, "disagree": 0}, "on_each_pair's_order": {"agree": 2, "disagree": 0, "too_close_to_tell": 1}, "mean_difference": 0.0767, "mean_absolute_difference_as_percent_of_the_mean_size": 5.2, "mean_absolute_difference_in_changes_between_members_as_percent_of_their_mean_size": 7.3}}}, {"quantity": "the threshold at 0 K of dissociative ionisation, in eV", "methods_and_checks": ["A threshold is the least energy that an electron has to bring for the parts at rest, with no barrier or resonance calculated, and a negative one means that the step gives out energy. Single points in PySCF, in a triple-zeta basis with diffuse functions (quadruple zeta for CCSD(T)), on ωB97X-D3(BJ) structures, with a shared spin–orbit shift and, unless the value is vertical, zero-point energy. A member may never have been made. Each ion has the lowest form that any start reached. Other isomers weren't searched for, and may lie lower. The check that follows covers only the members that are marked as within it. On 16 measured thresholds of dissociative ionisation (of halomethanes, three hydrides and three carbonyls), ωB97M-V is off by a mean of 0.25 eV (2.1%), which passes the limit of 3% that was set beforehand, as do its trends."], "members": [{"member": "e⁻ + GeF(NH2) → Ge(NH2)⁺ + F + 2 e⁻", "ωB97M-V": 12.27, "PBE0-D3(BJ)": 12.26, "r²SCAN-D4": 12.47, "B2GP-PLYP-D3(BJ)": 12.3, "CCSD(T)": 12.37}, {"member": "e⁻ + GeF2(NH2) → GeF(NH2)⁺ + F + 2 e⁻", "ωB97M-V": 12.67, "PBE0-D3(BJ)": 12.7, "r²SCAN-D4": 12.9, "B2GP-PLYP-D3(BJ)": 12.76, "CCSD(T)": 12.85}, {"member": "e⁻ + GeF3(NH2) → GeF2(NH2)⁺ + F + 2 e⁻", "ωB97M-V": 13.8, "PBE0-D3(BJ)": 13.7, "r²SCAN-D4": 13.83, "B2GP-PLYP-D3(BJ)": 13.82, "CCSD(T)": 13.92}], "agreement": {"margin": 0.05, "all methods": {"on_each_member's_sign": {"agree": 3, "disagree": 0}, "on_each_pair's_order": {"agree": 3, "disagree": 0}}, "PBE0-D3(BJ) against ωB97M-V": {"on_each_member's_sign": {"agree": 3, "disagree": 0}, "on_each_pair's_order": {"agree": 3, "disagree": 0}, "mean_difference": -0.0267, "mean_absolute_difference_as_percent_of_the_mean_size": 0.4, "mean_absolute_difference_in_changes_between_members_as_percent_of_their_mean_size": 8.5}, "r²SCAN-D4 against ωB97M-V": {"on_each_member's_sign": {"agree": 3, "disagree": 0}, "on_each_pair's_order": {"agree": 3, "disagree": 0}, "mean_difference": 0.153, "mean_absolute_difference_as_percent_of_the_mean_size": 1.2, "mean_absolute_difference_in_changes_between_members_as_percent_of_their_mean_size": 13.1}, "B2GP-PLYP-D3(BJ) against ωB97M-V": {"on_each_member's_sign": {"agree": 3, "disagree": 0}, "on_each_pair's_order": {"agree": 3, "disagree": 0}, "mean_difference": 0.0467, "mean_absolute_difference_as_percent_of_the_mean_size": 0.4, "mean_absolute_difference_in_changes_between_members_as_percent_of_their_mean_size": 4.6}, "CCSD(T) against ωB97M-V": {"on_each_member's_sign": {"agree": 3, "disagree": 0}, "on_each_pair's_order": {"agree": 3, "disagree": 0}, "mean_difference": 0.133, "mean_absolute_difference_as_percent_of_the_mean_size": 1.0, "mean_absolute_difference_in_changes_between_members_as_percent_of_their_mean_size": 5.2}}}, {"quantity": "the threshold at 0 K of dissociative attachment, with the electron on what remains, in eV", "methods_and_checks": ["A threshold is the least energy that an electron has to bring for the parts at rest, with no barrier or resonance calculated, and a negative one means that the step gives out energy. Single points in PySCF, in a triple-zeta basis with diffuse functions (quadruple zeta for CCSD(T)), on ωB97X-D3(BJ) structures, with a shared spin–orbit shift and, unless the value is vertical, zero-point energy. A member may never have been made. Each ion has the lowest form that any start reached. Other isomers weren't searched for, and may lie lower. Thresholds of attachment aren't checked against measurements."], "members": [{"member": "e⁻ + GeF(NH2) → Ge(NH2)⁻ + F", "ωB97M-V": 5.36, "PBE0-D3(BJ)": 5.08, "r²SCAN-D4": 5.14, "B2GP-PLYP-D3(BJ)": 5.33, "CCSD(T)": 5.29}, {"member": "e⁻ + GeF2(NH2) → GeF(NH2)⁻ + F", "ωB97M-V": 2.96, "PBE0-D3(BJ)": 2.94, "r²SCAN-D4": 3.1, "B2GP-PLYP-D3(BJ)": 3.02, "CCSD(T)": 3.01}, {"member": "e⁻ + GeF3(NH2) → GeF2(NH2)⁻ + F", "ωB97M-V": 2.46, "PBE0-D3(BJ)": 2.48, "r²SCAN-D4": 2.58, "B2GP-PLYP-D3(BJ)": 2.59, "CCSD(T)": 2.67}], "agreement": {"margin": 0.05, "all methods": {"on_each_member's_sign": {"agree": 3, "disagree": 0}, "on_each_pair's_order": {"agree": 3, "disagree": 0}}, "PBE0-D3(BJ) against ωB97M-V": {"on_each_member's_sign": {"agree": 3, "disagree": 0}, "on_each_pair's_order": {"agree": 3, "disagree": 0}, "mean_difference": -0.0933, "mean_absolute_difference_as_percent_of_the_mean_size": 3.0, "mean_absolute_difference_in_changes_between_members_as_percent_of_their_mean_size": 10.3}, "r²SCAN-D4 against ωB97M-V": {"on_each_member's_sign": {"agree": 3, "disagree": 0}, "on_each_pair's_order": {"agree": 3, "disagree": 0}, "mean_difference": 0.0133, "mean_absolute_difference_as_percent_of_the_mean_size": 4.5, "mean_absolute_difference_in_changes_between_members_as_percent_of_their_mean_size": 12.4}, "B2GP-PLYP-D3(BJ) against ωB97M-V": {"on_each_member's_sign": {"agree": 3, "disagree": 0}, "on_each_pair's_order": {"agree": 3, "disagree": 0}, "mean_difference": 0.0533, "mean_absolute_difference_as_percent_of_the_mean_size": 2.0, "mean_absolute_difference_in_changes_between_members_as_percent_of_their_mean_size": 5.5}, "CCSD(T) against ωB97M-V": {"on_each_member's_sign": {"agree": 3, "disagree": 0}, "on_each_pair's_order": {"agree": 3, "disagree": 0}, "mean_difference": 0.0633, "mean_absolute_difference_as_percent_of_the_mean_size": 3.1, "mean_absolute_difference_in_changes_between_members_as_percent_of_their_mean_size": 9.7}}}]}